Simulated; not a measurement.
{"formula": "RbOsOCl4", "space_group": "C2/m", "property": "magnetic ground state among collinear orders", "method": {"name": "r²SCAN+rVV10", "program": "dft", "known_error": "On insulators without a U in our tests, it told rightly whether a magnet has a net moment or is an antiferromagnet in 124 of 135, missed measured ordered moments by 0.4 μB on average, and gave an order to 9 of 22 that really have none. Its competing phases and elements may have used any of our builds. Put on one zero, their energies agreed within 0.13 meV per atom in nine of ten, but about one magnetic run in fifty ended in another state."}, "notes": ["The moments are spins alone, and a site's is that within a sphere whose radius is about 0.4 of its atom's shortest bond. That holds only a third to three quarters of a 4d or 5d ion's spin.", "A label such as Cl1 counts that element's sites, in the structure's order.", "The values with spin–orbit coupling rest on a further run, with no atom moved and the spins started along c. All the others leave it out.", "Without a U, the gap in r²SCAN+rVV10 of a compound with moments on an open d shell can be several times too narrow.", "The magnetic orders were compared without spin–orbit coupling, which is strong on Os, and can change which is lowest."], "caution": "Some of these results are doubtful; see the notes after them.", "values": {"magnetic_order": "antiferromagnetic", "kind_of_order_is_decided_in_this_method": true, "net_moment_μB_per_formula_unit": 0.0, "site_moments_μB": {"Os": [0.93, -0.93], "Cl1": [0.04, -0.04], "Cl2": [0.07, -0.07]}, "with_spin_orbit": {"sizes_of_spin_moments_μB": {"Os": 0.85}}, "without_it_on_the_same_k_points": {"sizes_of_spin_moments_μB": {"Os": 0.92}}, "list_of_orders": [{"order": "spins opposed in all of the Os–Os pairs at 3.70 Å, half at 6.30 Å and half at 7.62 Å", "energy_meV_per_magnetic_atom": -96}, {"order": "the ground state's order (spins opposed in all of the Os–Os pairs at 3.70 Å, half at 6.30 Å and none at 7.62 Å)", "energy_meV_per_magnetic_atom": -94}, {"order": "spins opposed in all of the Os–Os pairs at 3.70 Å, half at 6.30 Å and all at 7.62 Å", "energy_meV_per_magnetic_atom": -94}, {"order": "spins opposed in half of the Os–Os pairs at 3.70 Å, 1/4 at 6.30 Å and none at 7.62 Å (0.3 μB on Os)", "energy_meV_per_magnetic_atom": -4.0}, {"order": "parallel spins (0.4 μB on Os)", "energy_meV_per_magnetic_atom": 0}]}, "structure": {"cell": {"a": 12.07, "b": 3.743, "c": 7.545, "beta": 109.63}, "sites": [["Rb", "2a", 0, 0, 0], ["Os", "2d", 0, 0.5, 0.5], ["O", "2c", 0, 0, 0.5], ["Cl", "4i", 0.3498, 0, 0.205], ["Cl", "4i", 0.3595, 0, 0.6486]], "relaxed_in": "r²SCAN+rVV10", "starting_structure": "a calculated one from the Open Quantum Materials Database"}, "ground_state": {"method": "r²SCAN+rVV10", "program": "dft", "energy_above_hull_meV_per_atom": 19}, "notes_on_the_results": {"notes": ["By their coarse meshes of k-points, the list's energies can be several meV off.", "The crystal's strongest bonds, judged by their lengths, formed layers before its relaxation, and now form a three-dimensional network.", "Spins are opposed in all of the Os–Os pairs at 3.74 Å. The spins form alternating (110) layers, 3.6 Å apart. The pairs that O bridges at over 140° are Os–O–Os at 3.74 Å (180°), all opposed.", "This is the lowest state found from 15 collinear starts. The list's distances and energies, per Os, are from rougher runs with fewer k-points, on the structure relaxed from parallel spins. With the two compared states relaxed and with the full k-points, this state lies 118 meV per Os below parallel spins. The order that is lowest in the list ends 0.2 meV per Os above this one. The list leaves out further states, from +0.7 up. In the list, the states at −4.0 and 0 are metals."]}}